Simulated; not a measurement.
{"formula": "CaNb2O(P4O13)(P2O7)", "space_group": "C2/m", "property": "elastic stiffness", "method": {"name": "r²SCAN, from the stresses under small strains with the atoms relaxed, at 0 K", "program": "dft", "known_error": "In our tests of r²SCAN on semiconductors and insulators without moments, the bulk modulus was typically 6% from the measured one (167 crystals), and the shear modulus 4%, mostly too high (57)."}, "notes": ["The remaining notes are on the crystal's structure and ground state.", "The gap in r²SCAN is typically 20 to 30% too narrow, by our tests."], "caution": "Some of these results are doubtful; see the notes after them.", "structure": {"cell": {"a": 13.336, "b": 10.656, "c": 12.419, "beta": 96.1}, "sites": [["Ca", "4i", 0.2247, 0, 0.6363], ["Nb", "4g", 0, 0.2449, 0], ["Nb", "4i", 0.2862, 0, 0.3215], ["P", "4i", 0.1402, 0, 0.9091], ["P", "4i", 0.3431, 0, 0.0428], ["P", "8j", 0.0602, 0.2632, 0.6027], ["P", "8j", 0.1101, 0.2399, 0.2674], ["O", "4h", 0, 0.3302, 0.5], ["O", "4i", 0.1265, 0, 0.7897], ["O", "4i", 0.2593, 0, 0.9424], ["O", "4i", 0.2774, 0, 0.4589], ["O", "4i", 0.2971, 0, 0.1459], ["O", "8j", 0.0237, 0.1946, 0.3381], ["O", "8j", 0.0571, 0.2394, 0.1498], ["O", "8j", 0.0946, 0.3817, 0.9726], ["O", "8j", 0.0987, 0.116, 0.9647], ["O", "8j", 0.1018, 0.3692, 0.6756], ["O", "8j", 0.1308, 0.1688, 0.5689], ["O", "8j", 0.1506, 0.3639, 0.3005], ["O", "8j", 0.1845, 0.1317, 0.2778]], "relaxed_in": "r²SCAN", "starting_structure": "a measured one from the Crystallography Open Database"}, "values": {"bulk_modulus_GPa": null, "shear_modulus_GPa": null, "young_modulus_GPa": null, "poisson_ratio": null, "elastically_stable": null, "elastic_constants_GPa": null, "density_g_per_cm3": 2.83}, "ground_state": {"method": "r²SCAN", "program": "dft", "energy_above_hull_meV_per_atom": 0, "magnetic_order": "none"}, "notes_on_the_results": {"notes": ["A strain of about 1% moves atoms by up to 0.20 Å, too far for the stresses to be taken as linear in it, so there are no reliable elastic constants. The crystal is very soft along that motion, or unstable. Atoms of the site O11, counting that element's sites in the structure's order, move furthest, one of them roughly along [1−10], under the strain ε₅ = −1.5%, ε₆ = +1.5% (x along a and y in the plane of a and b).", "A linear fit to the stresses all the same gives, in GPa, C₁₁ = 121, C₁₂ = 55.5, C₁₃ = 20.5, C₂₂ = 121, C₂₃ = 10.5, C₃₃ = 103, C₄₄ = 14.4, C₅₅ = 44.0, C₆₆ = 8.3, C₁₅ = 9.0, C₂₅ = 6.9, C₃₅ = −1.3, C₄₆ = −2.5 (atoms relaxed under strains of about 1%, x along a and y in the plane of a and b). Hill's mean of those gives a bulk modulus of 56.3 GPa and a shear modulus of 24.4 GPa. These numbers may be far off, and don't count as results."]}, "run_times": {"this_property": ["r²SCAN relaxation in a fixed cell for the elastic constants, 8 runs (60 atoms, 24 k-points): from 41 s (8 steps) to 88 s (11 steps) on 16 vCPUs (AMD EPYC), summing to 8.6 min."]}}